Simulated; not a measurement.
{"formula": "CaTa4Se8", "space_group": "R-3m", "property": "relaxed structure and formation energy", "method": {"name": "r²SCAN", "program": "dft", "known_error": "On compounds other than oxides and halides in our tests, it missed measured formation enthalpies by 0.06 eV per atom and volumes by 1.6% on average. Its competing phases and elements may have used any of our builds. Put on one zero, their energies agreed within 0.13 meV per atom in nine of ten, but about one magnetic run in fifty ended in another state."}, "notes": ["A learned potential took the relaxation's first steps, and DFT finished it. No distortion of lower symmetry was looked for, except any that an order of spins or orbitals brings, so the crystal may be unstable against one.", "The values with spin–orbit coupling rest on a further run, with no atom moved. All the others leave it out.", "The hull is built from a list of measured and predicted phases of these elements, in the same method. Most of those were relaxed by a learned potential and then loosely by DFT, which in a few left the potential's cell as it was.", "In our tests the cohesive energies of 22 transition metals missed by 0.4 eV per atom on average, and a compound carries its elements' errors in proportion.", "The states at the Fermi level are averaged over about 0.1 eV.", "A label such as Ta1 counts that element's sites, in the structure's order.", "The formation energy is relative to fcc Ca, bcc Ta and trigonal Se.", "Our list of phases has no other structure of this formula, so none was compared."], "structure": {"cell": {"a": 7.047, "c": 21.794}, "sites": [["Ca", "3a", 0, 0, 0], ["Ta", "3b", 0, 0, 0.5], ["Ta", "9d", 0.5, 0, 0.5], ["Se", "6c", 0, 0, 0.2413], ["Se", "18h", 0.1639, 0.8361, 0.5751]], "relaxed_in": "r²SCAN", "before_relaxation": {"source": "a calculated one from the Alexandria database", "space_group": "R-3m", "cell": {"a": 7.027, "c": 22.287}, "sites": [["Ca", "3a", 0, 0, 0], ["Ta", "3b", 0, 0, 0.5], ["Ta", "9d", 0.5, 0, 0.5], ["Se", "6c", 0, 0, 0.241], ["Se", "18h", 0.1641, 0.8359, 0.5749]]}}, "values": {"formation_energy_eV_per_atom": -1.024, "energy_above_hull_meV_per_atom": 105, "cohesive_energy_eV_per_atom": 5.19, "band_gap_eV": 0.0, "states_at_fermi_level_per_eV_per_atom": 0.52, "unenhanced_sommerfeld_coefficient_mJ_per_K2_per_mol_of_atoms": 1.22, "density_g_per_cm3": 7.42, "volume_Å3_per_atom": 24.03, "magnetic_order": "none", "formation_energy_with_spin_orbit_eV_per_atom": -1.021, "band_gap_with_spin_orbit_eV": 0.0, "states_at_fermi_level_with_spin_orbit_per_eV_per_atom": 0.51, "dimensions_of_bonding": 3, "is_polar": false, "nearest_neighbours_Å": {"Ta–Se": 2.59, "Ca–Se": 2.87}, "neighbours": {"Ca": "6 Se at 2.87 Å [CaSe₆ octahedron, angles 77 to 103°]", "Ta1": "6 Se at 2.59 Å and 6 Ta at 3.52 Å [TaSe₆ octahedron, angles 84 to 96°]", "Ta2": "6 Se (2 at 2.60 and 4 at 2.62 Å) and 6 Ta at 3.52 Å [TaSe₆ octahedron, angles 85 to 95°]", "Se1": "3 Ta at 2.60 Å", "Se2": "3 Ta (1 at 2.59 and 2 at 2.62 Å) and 1 Ca at 2.87 Å"}, "lowest_mixture_of_other_formulas": [{"formula": "Ta7Se12", "space_group": "C2/m", "share_of_atoms": 0.731, "formation_energy_eV_per_atom": -0.907, "structure_is_by_analogy": true}, {"formula": "CaSe", "space_group": "Fm-3m", "share_of_atoms": 0.154, "formation_energy_eV_per_atom": -2.324, "structure_is_from": "the Materials Project"}, {"formula": "TaSe2", "space_group": "R3m", "share_of_atoms": 0.115, "formation_energy_eV_per_atom": -0.939, "structure_is_from": "the Materials Project"}], "energy_above_that_mixture_meV_per_atom": 105}, "notes_on_the_results": {"notes": ["Through its 6 Se, Ca shares edges with 6 Ta, and corners with 6 Ta. Through its 6 Se, Ta1 shares edges with 6 Ta, and corners with 6 Ca. Through its 6 Se, Ta2 shares edges with 2 Ca and 6 Ta.", "No lower state came from starting with parallel or opposed spins."]}, "run_times": {"relaxation_and_ground_state": ["The learned potential PET-MAD, first guess at the structure, which DFT may not use (13 atoms): 11 s on 4 vCPUs (AMD EPYC).", "r²SCAN single point, 7 runs (13 atoms): from 13 s (100 k-points, light settings) to 33 s (320 k-points) on 4 vCPUs (Intel Xeon), summing to 2.6 min.", "r²SCAN single point, 4 runs (spin-polarised, light settings): from 18 s (26 atoms, 50 k-points) to 63 s (26 atoms, 64 k-points) on 16 vCPUs (Intel Xeon), summing to 2.6 min.", "r²SCAN relaxation (13 atoms, 162 k-points, 5 steps): 10 s on 16 vCPUs (Intel Xeon).", "r²SCAN single point with band energies (13 atoms, 196 k-points, bands at 90 k-points): 18 s on 16 vCPUs (Intel Xeon).", "r²SCAN single point with density of states (13 atoms, 4×4×4 k-mesh, 8×8×8 k-mesh for the density of states): 15 s on 16 vCPUs (Intel Xeon).", "r²SCAN+SOC single point with density of states (13 atoms, 4×4×4 k-mesh, 8×8×8 k-mesh for the density of states): 31 s on 16 vCPUs (Intel Xeon).", "Together these used 72 vCPU-minutes."]}}